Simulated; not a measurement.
{"formula": "Ca2MgTeO6", "space_group": "P2_1/c", "property": "dielectric response", "method": {"name": "r²SCAN perturbation theory, at 0 K", "program": "dft", "known_error": "In our tests against measurements, in r²SCAN, electronic permittivities of main-group and closed-shell compounds were typically 4% too high (65 crystals), and static ones under 20 were 4% off (85, mostly measured at room temperature)."}, "notes": ["The indices and the reflectance, at normal incidence, hold well below the gap and above the vibrations, and the polarisability is by Clausius and Mossotti's relation. A single permittivity is a mean over directions, and the single index and the reflectance follow from the mean electronic permittivity. The principal indices are listed lowest first, and the birefringence is their spread.", "Tensors have x along a and y in the plane of a and b, and a Born tensor is that of the atom at its site's listed position, with a row for each direction of the field. An element's sites are numbered in the structure's order.", "The listed frequencies are harmonic, at Γ and transverse, with each degenerate set given once. Stability away from Γ wasn't calculated.", "The values leave out spin–orbit coupling.", "The remaining notes are on the crystal's structure and ground state.", "The gap in r²SCAN is typically 20 to 30% too narrow, by our tests."], "values": {"static_permittivity": 12.7, "electronic_permittivity": 3.45, "ionic_permittivity": 9.26, "refractive_index": 1.86, "principal_refractive_indices": [1.849, 1.856, 1.863], "birefringence": 0.015, "reflectance_below_the_gap": 0.09, "electronic_polarisability_Å3_per_formula_unit": 12.5, "static_permittivity_tensor": [[12.0, 0, 0], [0, 11.9, 0], [0, 0, 14.1]], "electronic_permittivity_tensor": [[3.46, 0, 0.02], [0, 3.45, 0], [0.02, 0, 3.43]], "born_charges_e": [{"site": "Ca", "mean": 2.43, "tensor": [[2.47, 0.09, 0.08], [0.11, 2.43, 0.04], [-0.04, 0.12, 2.39]]}, {"site": "Mg", "mean": 2.38, "tensor": [[2.35, 0.16, -0.24], [-0.14, 2.41, 0.02], [0.2, 0.09, 2.37]]}, {"site": "Te", "mean": 4.67, "tensor": [[4.69, 0.06, 0.08], [0.07, 4.66, -0.06], [0.04, 0.01, 4.67]]}, {"site": "O1", "mean": -1.98, "tensor": [[-2.21, 0.36, -0.05], [0.35, -2.01, 0.05], [-0.1, 0.02, -1.73]]}, {"site": "O2", "mean": -1.98, "tensor": [[-1.95, -0.36, -0.13], [-0.39, -2.28, -0.19], [-0.15, -0.17, -1.71]]}, {"site": "O3", "mean": -1.99, "tensor": [[-1.83, 0.09, 0.18], [0.09, -1.67, 0.09], [0.17, 0.07, -2.46]]}], "infrared_active_frequencies_cm-1": [115, 131, 167, 186, 187, 195, 196, 218, 235, 276, 281, 303, 304, 308, 323, 334, 335, 341, 346, 370, 387, 392, 410, 421, 462, 467, 518, 658, 658, 672, 672, 675, 682], "permittivity_that_each_adds": [0.11, 0.57, 0.03, 0.78, 0.0, 1.25, 0.49, 1.06, 0.7, 0.0, 0.16, 0.08, 0.25, 0.21, 0.42, 0.32, 0.28, 0.1, 0.18, 0.04, 0.02, 0.47, 0.47, 0.64, 0.01, 0.01, 0.02, 0.02, 0.21, 0.18, 0.0, 0.16, 0.0], "other_optical_frequencies_cm-1": [155, 173, 173, 185, 197, 209, 215, 249, 255, 257, 302, 313, 393, 423, 457, 458, 464, 483, 591, 595, 597, 715, 730, 741], "highest_polar_longitudinal_frequency_cm-1": 763}, "structure": {"cell": {"a": 5.431, "b": 5.558, "c": 9.436, "beta": 124.98}, "sites": [["Ca", "4e", 0.2371, 0.0487, 0.7487], ["Mg", "2a", 0, 0, 0], ["Te", "2d", 0.5, 0, 0.5], ["O", "4e", 0.171, 0.1962, 0.4562], ["O", "4e", 0.259, 0.7169, 0.4514], ["O", "4e", 0.3485, 0.0285, 0.26]], "relaxed_in": "r²SCAN", "starting_structure": "a calculated one from the Alexandria database"}, "ground_state": {"method": "r²SCAN", "program": "dft", "energy_above_hull_meV_per_atom": 0, "magnetic_order": "none"}, "notes_on_the_results": {"notes": ["Of the 9.26 that the ions add to the mean permittivity, 1.25 comes from the vibration at 195 cm⁻¹ (kinetic energy 56% Ca, 23% Te and 12% O), 1.06 from that at 218 cm⁻¹ (55% Ca, 27% O and 10% Te) and 0.78 from that at 186 cm⁻¹ (66% Ca, 20% O and 12% Mg). The lowest vibration that adds 0.1 or more is at 115 cm⁻¹ (46% Te, 27% O and 27% Ca), and adds 0.11. The polar vibrations' mean frequency, weighted by what each adds and taken over inverse squares, is 229 cm⁻¹.", "The lowest optical vibration's kinetic energy is 46% Te, 27% O and 27% Ca, and the highest one's 100% O.", "The structure's symmetry forbids piezoelectricity."]}, "run_times": {"this_property": ["r²SCAN DFPT Γ-point phonons, permittivity and Born charges with their ground state (20 atoms, 36 k-points, further k-points of its own for the field's response): 40 s on 16 vCPUs (AMD EPYC)."]}}